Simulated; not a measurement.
{"fragment": "cyclo[CH2CHCHCHCHCH]", "formula": "C6H7", "face": "Ru(10-11)", "about": "Part of a network of reactions for the thermal atomic layer deposition of Ru on itself. The slab was cut from the crystal at rev-vdW-DF2's lattice (a = 2.711, c = 4.276 Å), and is 6.5 Å thick, with its lowest 50% of atoms held. In rev-vdW-DF2 its surface energy is 10% above that of the lowest face that was tried, (0001). In rev-vdW-DF2's tests of this slab with Cl, CO and an adatom, a finer k-mesh than the energies' moved an energy of adsorption by up to 0.02 eV (1.0%), a wider cell (where the site was the same) by 0.008 eV (0.4%), and more held layers by 0.09 eV (4.8%), where the percentages are of those energies' mean size.", "method": "Plane-wave PAW DFT. rev-vdW-DF2 made the structures and vibrations, from starts that learned potentials proposed, and r²SCAN+rVV10, optB88-vdW and RPBE are single points on those structures. optB88-vdW is close kin to rev-vdW-DF2, so their agreement shows little, and RPBE has no dispersion, so it binds large fragments too weakly. A star marks what is adsorbed. Each fragment is alone in its cell on a clean face, where a film that grows is crowded and rough. Energies are electronic, with no zero-point energy unless they say so. The slab is Ru56, with its lowest 28 atoms held, in a cell of 0.93 nm² by 22.5 Å, with a dipole correction. Its k-mesh is 2×2 shifted for structures and 3×3 for energies, which are extrapolated from a Gaussian smearing of 0.2 eV. Each energy had a search for lower electronic states. rev-vdW-DF2's also tested for a magnet, and the other methods have spin only where it found one. Free molecules and solids were relaxed in rev-vdW-DF2 too, in cells and meshes of their own, and each method has one cutoff for them and the slab. Atoms count as bonded within 1.22 times the sum of their covalent radii plus 0.1 Å, and hollows of different stacking aren't told apart. Wavenumbers are with the slab held still, so by the reduced mass the stretch of a bond to one of its atoms is too low, by up to about half where that atom is much the lighter.", "search": "The learned potential PET-MAD relaxed 112 starts, which were made by docking it at random sites. It then tried 96 changes to the lowest. Another learned potential relaxed 144 more starts. DFT relaxed 5 of the proposed structures.", "known_errors": ["Against 9 binding energies of H, O and small molecules on Ru, Rh and Ir, derived from measurements, the mean absolute error was 0.33 eV (29% of the mean size) in rev-vdW-DF2, 0.49 (43%) in r²SCAN+rVV10, 0.33 (29%) in optB88-vdW and 0.29 (25%) in RPBE. In rev-vdW-DF2, all of them were too strong. RPBE's error is mostly that of NH₃ and two alkanes, which it binds too weakly or not at all. In rev-vdW-DF2, 7 differences between them of over 0.2 eV (0.61 on average) were 25% off, and 100% had the right sign. So rev-vdW-DF2 missed our pass mark (0.2 eV and 25%, with differences under 50% off and 85% right in sign). Trends between faces are barely tested. No measured case had a halogen, a precursor or a large ligand, or was on Mo or a compound.", "A random 75 early fragments were searched again, about three times as hard and from another seed. In rev-vdW-DF2 that found a state over 0.1 eV lower (3% of a mean formation energy) in 6 of them, by at most 0.8 eV. The larger ones among them had had about 50 to 65 starts on PET-MAD, where later ones have 112."], "first_starts_that_became_something_else_on_PET-MAD": {"cyclo[CCHCH2CHCHCH]* + H*": 9, "cyclo[CCHCHCH2CHCH]* + H*": 5, "cyclo[CCH2CHCHCHCH]* + H*": 3, "[CH]1[CH][CH]2[CH][CH]2[CH2]1*": 2, "others": 1}, "formation_energy_eV": {"reaction": "6 CH4(g) → cyclo[CH2CHCHCHCHCH]* + 8.5 H2(g)", "rev-vdW-DF2": 3.82, "r²SCAN+rVV10": 4.31, "optB88-vdW": 3.94, "RPBE": 6.25, "range": "2.43 eV, 53% of their mean size (0.49 eV without RPBE)", "signs": "agree"}, "in_rev-vdW-DF2": {"bonded": "C to 1 Ru (×5)", "bonds_to_the_slab_Å": {"C1–Ru(s)": [2.13], "C3–Ru(s)": [2.39], "C5–Ru(s)": [2.16], "C10–Ru(s)": [2.15], "C12–Ru(s)": [2.42]}, "own_bonds_Å": {"C1–C3": 1.45, "C3–C5": 1.44, "C5–C7": 1.51, "C7–C10": 1.51, "C1–C12": 1.45, "C10–C12": 1.44}, "bader_charge_e": -0.4, "bader_charges_e": {"C1": -0.13, "C3": -0.13, "C5": -0.12, "C7": 0.05, "C10": -0.12, "C12": -0.12}, "work_function_eV": {"clean": 5.2, "with_it": 4.25}, "d_band_centre_of_the_bonded_atoms_when_clean_eV": -1.38, "largest_move_of_a_slab_atom_Å": 0.12, "wavenumbers_cm-1": "80 85 127 225 275 292 403 440 518 537 584 733 764 790 818 829 890 901 915 955 993 1042 1079 1109 1135 1251 1269 1332 1348 1362 1388 1417 2772 2822 2833 2900 3012 3037 3082", "poses_and_their_eV_above_it_on_the_structures_mesh": [["C to 1 Ru (×5)", 0.0], ["C to 1 Ru (×4); C to 2 Ru", 0.04], ["C to 2 Ru (×3); C to 1 Ru (×2); H to 1 Ru", 0.07], ["C to 1 Ru (×5)", 0.07]], "structure_Å": "C1 0.00 0.00 2.10; H2 0.43 -0.87 2.61; C3 -1.43 0.03 1.86; H4 -1.99 -0.91 2.00; C5 -2.16 1.27 1.87; H6 -3.24 1.18 2.12; C7 -1.48 2.48 2.49; H8 -1.63 2.47 3.59; H9 -1.98 3.41 2.14; C10 0.00 2.52 2.17; H11 0.54 3.35 2.62; C12 0.71 1.26 2.15; H13 1.76 1.24 2.45; Ru(s) 0.58 -0.25 0.06; Ru(s) -1.75 1.13 -0.24; Ru(s) 0.54 2.53 0.09"}, "run_times": ["a search for a fragment's poses with the learned potential PET-MAD (69 atoms): 354 s on 16 vCPUs (AMD EPYC).", "relaxations with a learned potential, and not DFT (69 atoms): 22 s on one shared H100.", "rev-vdW-DF2 relaxation of a slab, 6 runs (56 to 69 atoms): 27 to 336 s each on 16 vCPUs (AMD EPYC, Intel Xeon).", "rev-vdW-DF2 single point on a slab, with a search for lower electronic states, 4 runs (56 to 69 atoms): 19 to 371 s each on 16 vCPUs (AMD EPYC, Intel Xeon).", "r²SCAN+rVV10 single point on a slab, with a search for lower electronic states, 2 runs (56 to 69 atoms): 134 to 149 s each on 16 vCPUs (AMD EPYC).", "optB88-vdW single point on a slab, with a search for lower electronic states, 2 runs (56 to 69 atoms): 45 s each on 16 vCPUs (AMD EPYC).", "RPBE single point on a slab, with a search for lower electronic states, 2 runs (56 to 69 atoms): 32 to 65 s each on 16 vCPUs (AMD EPYC, Intel Xeon).", "rev-vdW-DF2 force constants of an adsorbate by finite differences in the DFT code, 3 runs (69 atoms): 518 to 632 s each on 16 vCPUs (Intel Xeon)."]}